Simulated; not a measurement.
{"formula": "Ca4Al6O13", "space_group": "I-43m", "property": "infrared spectrum", "method": {"name": "r²SCAN, from the harmonic vibrations at Γ and the Born charges", "program": "dft", "known_error": "In our tests of r²SCAN on 200 measured infrared and Raman lines of 41 crystals, half of the frequencies were within 1.6% and nine in ten within 7%, soft ones worst, but no intensity was compared with a measurement."}, "notes": ["By symmetry, the optical modes are 3A1 + 5E, seen in Raman spectra alone; 10T2, seen in both Raman and infrared spectra; and 2A2 + 7T1, seen in neither.", "The lines are at their harmonic, transverse frequencies. Stability away from Γ wasn't calculated. Only some are described one by one, mostly the strongest. Intensities are areas, averaged over directions and for a mole of the formula as it's written. A relative one has the largest as 100, and is null where symmetry forbids the line. Only the main shares of the kinetic energy are given. A line with no motion named may still stretch bonds.", "The remaining notes are on the crystal's structure and ground state.", "The gap in r²SCAN is typically 20 to 30% too narrow, by our tests."], "caution": "The crystal's structure or ground state is in some doubt; see the notes after the results.", "values": {"infrared_active_lines": 10, "strongest_line_cm-1": 814, "its_intensity_km_per_mol": 5711, "total_intensity_km_per_mol": 13610, "highest_polar_longitudinal_frequency_cm-1": 907, "lines": [{"frequency_cm-1": 68, "symmetry": "T1", "relative_intensity": null, "raman_active": false, "kinetic_energy": "O 45%, Ca 39%, Al 15%"}, {"frequency_cm-1": 121, "symmetry": "T2", "relative_intensity": 5, "raman_active": true, "kinetic_energy": "O 66%, Ca 26%"}, {"frequency_cm-1": 225, "symmetry": "T2", "relative_intensity": 7, "raman_active": true, "kinetic_energy": "O 57%, Ca 35%"}, {"frequency_cm-1": 310, "symmetry": "T2", "relative_intensity": 8, "raman_active": true, "kinetic_energy": "O 75%, Al 16%"}, {"frequency_cm-1": 340, "symmetry": "T2", "relative_intensity": 18, "raman_active": true, "kinetic_energy": "O 78%, Ca 18%"}, {"frequency_cm-1": 423, "symmetry": "T2", "relative_intensity": 37, "raman_active": true, "kinetic_energy": "O 50%, Al 44%"}, {"frequency_cm-1": 678, "symmetry": "T2", "relative_intensity": 35, "raman_active": true, "kinetic_energy": "Al 63%, O 37%", "motion": "stretches Al–O"}, {"frequency_cm-1": 718, "symmetry": "T2", "relative_intensity": 23, "raman_active": true, "kinetic_energy": "Al 55%, O 45%", "motion": "stretches Al–O"}, {"frequency_cm-1": 814, "symmetry": "T2", "relative_intensity": 100, "raman_active": true, "kinetic_energy": "O 72%, Al 28%", "motion": "stretches Al–O"}, {"frequency_cm-1": 868, "symmetry": "T1", "relative_intensity": null, "raman_active": false, "kinetic_energy": "O 78%, Al 22%", "motion": "stretches Al–O"}], "all_absorbing_lines_cm-1": [121, 201, 225, 310, 340, 423, 445, 678, 718, 814], "their_relative_intensities": [5, 4, 7, 8, 18, 37, 0, 35, 23, 100]}, "structure": {"cell": {"a": 8.794}, "sites": [["Ca", "8c", 0.1538, 0.1538, 0.1538], ["Al", "12d", 0.25, 0.5, 0], ["O", "2a", 0, 0, 0], ["O", "24g", 0.1396, 0.1396, 0.41]], "relaxed_in": "r²SCAN", "starting_structure": "a calculated one from the Materials Project"}, "ground_state": {"method": "r²SCAN", "program": "dft", "energy_above_hull_meV_per_atom": 38, "magnetic_order": "none"}, "notes_on_the_results": {"notes": ["The Born charges, as means over directions and each element's atoms, are 2.22 for Ca, 2.46 for Al and −1.82 for O. A flat surface's strongest phonon polariton, at which the permittivity is −1, lies at 877 cm⁻¹.", "The remaining notes are on the crystal's structure and ground state.", "Learned potentials relaxed some other structures of this formula and put them higher, and DFT didn't calculate them, so one may still be lower."]}, "run_times": {"this_property": ["r²SCAN DFPT Γ-point phonons, permittivity and Born charges with their ground state (23 atoms, 3×3×3 k-mesh): 75 s on 16 vCPUs (AMD EPYC)."]}}